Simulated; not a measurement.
{"formula": "Sc3Mg4Al", "space_group": "Immm", "property": "Bader charges", "method": {"name": "r²SCAN, with Bader's analysis of the density", "program": "our DFT code", "known_error": "In our tests on over 100 crystals, our DFT code's and VASP's mean charges of an element differed by 0.01 e in the median, and by about 0.3 e at most, in perchlorates, where our DFT code's match a calculation with all the electrons."}, "notes": ["Sites are numbered by element in the order of the structure's list, and are given only where an element's atoms differ by 0.05 e or more.", "A Bader charge is not an oxidation state: in a salt it's usually smaller, and in an alloy it also counts how the atoms share the space.", "Our own script averages the atoms' charges, and gives any maximum of the density on a bond between two like atoms of a non-metal or metalloid to those atoms.", "Electrons between the atoms, as in an electride, count as an atom's unless the density has a maximum there."], "structure": {"cell": {"a": 3.511, "b": 4.993, "c": 20.055}, "sites": [["Sc", "2a", 0, 0, 0], ["Sc", "4j", 0.5, 0, 0.3854], ["Mg", "4i", 0, 0, 0.2524], ["Mg", "4j", 0.5, 0, 0.1295], ["Al", "2c", 0.5, 0.5, 0]], "relaxed_in": "r²SCAN", "starting_structure": "a calculated one from the Alexandria database"}, "values": {"mean_charges_e": {"Sc": 1.06, "Mg": -0.12, "Al": -2.72}, "charges_of_unlike_sites_e": {"Sc1": 1.11, "Sc2": 1.04, "Mg1": -0.2, "Mg2": -0.03}, "mean_basin_volumes_Å3": {"Sc": 16.1, "Mg": 22.0, "Al": 39.4}}, "ground_state": {"method": "r²SCAN", "program": "our DFT code", "energy_above_hull_meV_per_atom": 29, "magnetic_order": "none"}, "run_times": {"this_property": ["Our DFT code, r²SCAN single point with Bader charges (8 atoms, 512 k-points): 41 s on 4 vCPUs (AMD EPYC)."]}}